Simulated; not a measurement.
{"formula": "Mg2MnNpO8", "space_group": "Cmmm", "property": "effective masses", "method": {"name": "r²SCAN without spin–orbit coupling or phonons, as the bare bands' conductivity masses, averaged over each edge's carriers at 300 K", "program": "The DFT code and BoltzTraP2 26.3.1"}, "notes": ["A carrier's mass is the harmonic mean over directions.", "The distance to the next band is the least at one k-point, among the states within 0.1 eV of the edge.", "A density-of-states mass is that of one band with both spins which would hold as many carriers.", "The moments are held in their order, which a real crystal may have lost at 300 K. Another order, even of nearly the same energy, can halve or double a heavy mass.", "In reality an actinide's 5f bands are much changed by spin–orbit coupling and by correlation, which are left out, so the figures for any edge that is made of them are only a rough guide.", "Coordinates of k are in the reciprocal axes of the conventional cell.", "The remaining notes are on the crystal's structure and ground state.", "r²SCAN can choose the wrong magnetic order, or give one to a crystal that really has none."], "caution": "Some of these results are doubtful; see the notes after them.", "structure": {"cell": {"a": 6.411, "b": 6.675, "c": 6.201}, "sites": [["Mg", "4k", 0, 0, 0.2343], ["Mn", "2b", 0.5, 0, 0], ["Np", "2c", 0.5, 0, 0.5], ["O", "4g", 0.2221, 0, 0], ["O", "4h", 0.2012, 0, 0.5], ["O", "8n", 0, 0.3123, 0.2354]], "relaxed_in": "r²SCAN", "starting_structure": "a calculated one from the Alexandria database"}, "values": {"electron_mass_mₑ": 4.5, "electron_masses_by_direction_mₑ": {"along a": 3.2, "along b": 4.3, "along c": 8.2}, "electron_density_of_states_mass_mₑ": 4.7, "effective_density_of_conduction_states_at_300_K_per_cm3": 2.5e+20, "conduction_bottom_at": "zone-boundary point k = (0, 0, 0.5)", "distance_to_the_next_conduction_band_of_its_spin_eV": 0.05, "distance_to_the_conduction_bottom_of_the_other_spin_eV": 0.22, "hole_mass_mₑ": 4.2, "hole_masses_by_direction_mₑ": {"along a": 3.2, "along c": 4.4, "along b": 5.7}, "hole_density_of_states_mass_mₑ": 3.8, "effective_density_of_valence_states_at_300_K_per_cm3": 1.9e+20, "valence_top_at": "near k = (0, 0.23, 0.5)", "distance_to_the_next_valence_band_of_its_spin_eV": 0.02, "distance_to_the_valence_top_of_the_other_spin_eV": 0.15}, "ground_state": {"method": "r²SCAN", "program": "dft", "energy_above_hull_meV_per_atom": 146, "magnetic_order": "ferromagnetic"}, "notes_on_the_results": {"notes": ["HSE06 puts the valence top at zone-boundary point k = (0, 0, 0.5), so the holes' masses may differ from these.", "The real crystal may be a metal, without these band edges.", "The remaining notes are on the crystal's structure and ground state.", "Without a U, the gap in r²SCAN of a compound with moments on an open d shell can be several times too narrow."], "on_the_method": {"known_error": "We have no test on magnets or on bands as narrow as its electrons' and holes', whose masses depend strongly on the functional, and whose real carriers often hop as small polarons."}}, "run_times": {"this_property": ["r²SCAN single point with band energies, 5 runs (12 atoms, 288 k-points, spin-polarised): from 15 s (bands at 80 k-points) to 40 s (bands at 320 k-points) on 16 vCPUs, summing to 2.4 min.", "r²SCAN single point with band energies (12 atoms, 288 k-points, bands at 1 k-point, spin-polarised): 95 s on 4 vCPUs (Intel Xeon).", "BoltzTraP2, band interpolation and Boltzmann transport (12 atoms, 8 bands, 487 irreducible k-points): 7 s on 4 vCPUs (AMD EPYC).", "Together these used 45 vCPU-minutes."]}}